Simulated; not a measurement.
{"molecule": "GeMe3(OAc)", "what": "The cross section and rate for the ionisation of (acetato)trimethylgermane by electrons, with its polarisability, in the gas", "formula": "C5H12GeO2", "ligands": {"Me": "methyl", "OAc": "acetato"}, "about": "Each species is calculated as one molecule in vacuum, in its lowest form found. Molecules are chosen to fill series, and some have never been made.", "series": ["The ions of MMe3(OAc), in the gas", "The ions of GeMe3X, in the gas"], "method": {"structure": "The lowest form found of the neutral, a singlet, from starts that the learned potential OrbMol-v2 proposed. It was relaxed in ωB97X-D3(BJ), in PySCF.", "cross_section": "The binary-encounter-Bethe (BEB) model of Kim and Rudd (Phys. Rev. A 50, 3954), a formula with no fitted constant, on the binding and kinetic energies of Hartree–Fock orbitals from PySCF 2.15.1. Those are in def2-TZVP. The level with the largest share (97%) of the orbital that ωB97X-D3(BJ)'s ion lacks is moved to ωB97M-V's vertical ionisation energy, as is any that lies above that, and the others keep Hartree–Fock's energies, which are often too deep. The rates depend strongly on those levels, so they're rougher than the peak. It's the total over all the ions that a collision gives, but leaves out excitation followed by autoionisation. Orbitals of like energies are listed together. Atoms beyond Ne have that basis uncontracted, and SBKJC core potentials, after Huo and Kim (Chem. Phys. Lett. 319, 576). Ionisation from those cores is left out.", "on_G₀W₀'s_levels": "The same sum, on ωB97X-D3(BJ)'s orbitals in that basis, with their binding energies from PySCF's G₀W₀ (density-fitted, by analytic continuation), and with no level moved. Each estimates a band of the photoelectron spectrum, without spin–orbit coupling, though beyond about 20 eV a real band often breaks up into satellites. Levels that DFT puts deeper than 40 eV only keep DFT's energies, and are marked so. A level's make-up is Löwdin's, in the free atoms' orbitals.", "dipole_and_polarisability": "ωB97M-V without its VV10 term, in PySCF, with all electrons in x2c-TZVPPall and diffuse functions. The polarisability is the electronic part alone, from the dipole in small static fields."}, "checks_against_measurements": ["On 13 measured peak cross sections of main-group molecules (etchants, CO2 and halides of Si, Ga, Ge and Sn), BEB on Hartree–Fock's levels is off by a mean of 1.54 Å² (20.6%), and it misses the limits that were set beforehand (20% in values, 50% in their differences, and 85% of those with the right sign). Its mean signed error is -9.8%, and its largest is 3.71 Å². Its differences between related molecules are 38% off, and 10 of the 11 that are clearly not zero have the right sign. On those 13, BEB on G₀W₀'s levels is off by 22.7%, and misses the limits too. On 7 more (alcohols, oxides of nitrogen and C2H2), which are too few to judge, the two are off by 12.5% and 20.6%, or 16.1% and 19.5% with a rough value for SiMe4.", "The rates, and the cross sections away from the peak, aren't checked.", "On 240 measured photoelectron bands up to 20 eV, of 50 small closed-shell molecules with no metal (matched in order), G₀W₀ is off by a mean of 0.24 eV (1.6%) and at most 1.0 eV, which passes the limit of 3% that was set beforehand. On 58 measured first bands of closed shells, many with heavy atoms, G₀W₀ is off by a mean of 0.15 eV (1.3%) and at most 0.5 eV, which passes the limit of 3% that was set beforehand. Radicals' aren't checked.", "On 16 measured polarisabilities (of hydrides, halides, three metallocenes and OsO4), ωB97M-V is off by a mean of 0.31 Å³ (3.6%), which passes the limit of 6% that was set beforehand, as do its trends. It had no case like this one, so this counts as unchecked."], "vertical_ionisation_energy_eV": {"ωB97M-V": 9.86, "PBE0-D3(BJ)": 9.64, "r²SCAN-D4": 9.33, "B2GP-PLYP-D3(BJ)": 9.94}, "Hartree–Fock_orbitals_[binding_eV,kinetic_eV,electrons]": [[11.4, 32.5, 2], [11.5, 28.8, 2], [11.8, 61.4, 2, "moved to the ionisation energy"], [12.6, 54.4, 2], [13.2, 52.3, 2], [14.6, 34.9, 2], [14.8, 27.5, 4], [15.1, 27.1, 2], [15.2, 31.0, 2], [15.4, 24.9, 2], [15.4, 27.2, 4], [16.6, 31.9, 2], [17.2, 37.8, 2], [18.1, 45.5, 2], [18.6, 54.0, 2], [21.3, 50.9, 2], [25.2, 32.9, 4], [26.3, 29.8, 2], [27.3, 37.5, 2], [36.0, 76.4, 2], [38.8, 67.6, 2], [306.1, 435.9, 10], [559.1, 794.4, 4]], "BEB_cross_section_Å²": {"10 eV": 0.0117, "12 eV": 0.307, "15 eV": 1.44, "20 eV": 5.37, "30 eV": 11.6, "50 eV": 17.1, "70 eV": 18.5, "100 eV": 18.3, "200 eV": 14.8, "500 eV": 8.78, "1000 eV": 5.35}, "its_peak": {"eV": 80, "Å²": 18.6}, "BEB_rate_coefficient_for_Maxwellian_electrons_m³_per_s": {"kT = 2 eV": {"value": 2.5e-16, "with_the_methods'_highest_and_lowest_ionisation_energies": [2.4e-16, 2.8e-16]}, "kT = 3 eV": {"value": 2.4e-15, "with_the_methods'_highest_and_lowest_ionisation_energies": [2.4e-15, 2.6e-15]}, "kT = 5 eV": {"value": 1.9e-14, "with_the_methods'_highest_and_lowest_ionisation_energies": [1.9e-14, 1.9e-14]}, "kT = 10 eV": {"value": 1.1e-13, "with_the_methods'_highest_and_lowest_ionisation_energies": [1.1e-13, 1.1e-13]}}, "on_G₀W₀'s_levels": {"G₀W₀_levels_[binding_eV,kinetic_eV,electrons,make-up]": [[10.2, 64.8, 2, "86% O 2p"], [10.6, 42.1, 2, "47% C 2p, 35% O 2p"], [10.8, 31.1, 2, "65% C 2p"], [11.5, 49.4, 2, "60% O 2p, 25% C 2p"], [11.8, 53.6, 2, "59% O 2p, 24% C 2p"], [13.5, 37.2, 2, "44% C 2p, 27% H 1s"], [13.9, 27.4, 2, "59% C 2p, 38% H 1s"], [14.0, 35.2, 2, "49% C 2p, 31% H 1s"], [14.2, 26.7, 2, "58% C 2p, 37% H 1s"], [14.2, 30.8, 2, "54% C 2p, 34% H 1s"], [14.6, 25.8, 6, "58% C 2p, 33% H 1s"], [15.3, 38.6, 2, "43% C 2p, 24% O 2p"], [15.8, 36.2, 2, "50% C 2p, 35% O 2p"], [16.0, 45.5, 2, "43% O 2p, 36% C 2p"], [16.5, 47.5, 2, "31% O 2p, 29% C 2p"], [19.0, 47.9, 2, "40% O 2p"], [22.3, 33.8, 4, "51% C 2s, 38% H 1s"], [23.2, 31.4, 2, "49% C 2s, 32% H 1s"], [24.0, 36.7, 2, "46% C 2s, 23% H 1s"], [30.3, 77.5, 2, "66% O 2s, 27% C 2p"], [32.8, 67.8, 2, "55% O 2s, 25% C 2s"], [280.0, 435.5, 10, "99% C 1s", "DFT's"], [522.6, 793.8, 4, "100% O 1s", "DFT's"]], "BEB_cross_section_Å²": {"12 eV": 0.445, "15 eV": 2.1, "20 eV": 6.79, "30 eV": 13.7, "50 eV": 19.5, "70 eV": 20.8, "100 eV": 20.4, "200 eV": 16.3, "500 eV": 9.65, "1000 eV": 5.86}, "its_peak": {"eV": 76, "Å²": 20.9}, "BEB_rate_coefficient_for_Maxwellian_electrons_m³_per_s": {"kT = 2 eV": 3.3e-16, "kT = 3 eV": 3.2e-15, "kT = 5 eV": 2.4e-14, "kT = 10 eV": 1.3e-13}, "agreement": "Its first level, at 10.24 eV, is 4% above ωB97M-V's vertical ionisation energy. Its peak is 12% above that on Hartree–Fock's levels, and its rate at kT = 3 eV is 31% above theirs."}, "in_ωB97M-V": {"dipole_moment_D": 1.89, "mean_polarisability_Å³": 14.6}, "atoms_in_ωB97X-D3(BJ)_Å": "Ge 0.000 0.000 0.000; C -1.839 0.322 -0.529; H -2.532 -0.125 0.198; H -2.036 -0.122 -1.517; H -2.040 1.402 -0.585; C 1.263 0.907 -1.155; H 1.134 0.563 -2.194; H 2.290 0.701 -0.829; H 1.089 1.993 -1.127; C 0.361 -1.882 0.278; H -0.296 -2.281 1.066; H 0.168 -2.442 -0.650; H 1.408 -2.027 0.578; O 2.165 0.279 1.899; C 1.159 0.816 2.322; C 1.076 1.518 3.657; O 0.013 0.841 1.648; H 0.299 1.042 4.275; H 0.775 2.566 3.504; H 2.044 1.475 4.170", "run_times": ["ωB97X-D3(BJ) relaxations of a neutral species, with its vibrations, and its single points in four functionals and with spin–orbit coupling, and its ions at that structure, its Hartree–Fock orbitals and its dipole in small fields, in PySCF (20 atoms): 799 s on 8 vCPUs (AMD EPYC).", "ωB97X-D3(BJ) single points of a neutral and its cation, with the neutral's Hartree–Fock orbitals and G0W0 levels, in PySCF (20 atoms): 298 s on 8 vCPUs (AMD EPYC)."]}